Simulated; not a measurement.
{"formula": "Sr2InAlS5", "space_group": "Cmc2_1", "property": "Bader charges", "method": {"name": "r²SCAN, with Bader's analysis of the density", "program": "our DFT code", "known_error": "In our tests on over 100 crystals, our DFT code's and VASP's mean charges of an element differed by 0.01 e in the median, and by about 0.3 e at most, in perchlorates, where our DFT code's match a calculation with all the electrons."}, "notes": ["Sites are numbered by element in the order of the structure's list, and are given only where an element's atoms differ by 0.05 e or more.", "A Bader charge is not an oxidation state: in a salt it's usually smaller, and in an alloy it also counts how the atoms share the space.", "Our own script averages the atoms' charges, and gives any maximum of the density on a bond between two like atoms of a non-metal or metalloid to those atoms.", "The remaining notes are on the crystal's structure and ground state.", "The gap in r²SCAN is typically 20 to 30% too narrow, by our tests."], "values": {"mean_charges_e": {"Sr": 1.56, "In": 1.42, "Al": 2.34, "S": -1.38}, "charges_of_unlike_sites_e": {"S1": -1.53, "S2": -1.19, "S3": -1.33, "S4": -1.29, "S5": -1.53}, "mean_basin_volumes_Å3": {"Sr": 18.7, "In": 15.6, "Al": 5.2, "S": 30.4}}, "structure": {"cell": {"a": 3.877, "b": 17.774, "c": 12.196}, "sites": [["Sr", "4a", 0, 0.1128, 0], ["Sr", "4a", 0, 0.1242, 0.3657], ["In", "4a", 0, 0.2164, 0.6502], ["Al", "4a", 0, 0.4386, 0.2406], ["S", "4a", 0, 0.0476, 0.6396], ["S", "4a", 0, 0.2865, 0.0078], ["S", "4a", 0, 0.3161, 0.2968], ["S", "4a", 0, 0.3557, 0.6791], ["S", "4a", 0, 0.4984, 0.3992]], "relaxed_in": "r²SCAN", "starting_structure": "a calculated one from the Alexandria database"}, "ground_state": {"method": "r²SCAN", "program": "our DFT code", "energy_above_hull_meV_per_atom": 23, "magnetic_order": "none"}, "run_times": {"this_property": ["Our DFT code, r²SCAN single point with Bader charges (18 atoms, 120 k-points): 37 s on 4 vCPUs (AMD EPYC)."]}}